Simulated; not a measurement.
{"formula": "TmNi2B2C", "space_group": "I4/mmm", "property": "relaxed structure and ground state", "method": {"name": "BLYP", "program": "our DFT code", "in_general": "The crystal is relaxed with density functional theory in our DFT code, a plane-wave PAW code, using BLYP, a GGA functional, with spin. DFT starts from a learned potential's guess (PET-MAD or PET-OMat) where that lies near the starting structure, and from the starting structure too where the guess goes far. A few collinear magnetic orders are tried wherever a moment survives, and the relaxation keeps the starting symmetry unless such an order lowers it. All this is at 0 K, for perfectly ordered crystals, without zero-point energy, spin–orbit coupling, a Hubbard U or long-range dispersion forces.", "caveats": ["Holding 4f in the core can leave false steps in formation energy against La and Lu, which keep it in the valence. We haven't measured them in BLYP. A frozen 4f shell overstates the lanthanides' contraction. In our r²SCAN tests against measured cells, insulators' volumes were typically 2% too large with Pr or Nd and 1 to 2% too small with Dy to Tm, against 0.5% too large with Y, La or Lu.", "Our PAW files hold the 4f electrons of Tm in the core, as those of a trivalent ion, so its 4f moments and levels are left out unless a method treats that shell by name."]}, "notes": ["Tm is calculated as trivalent, with its 4f electrons held in the core, so their moment and levels are left out. Its PAW file is pslibrary's, regenerated by Quantum ESPRESSO 7.5's atomic code with an added f projector that was set by agreement with VASP.", "Holding 4f in the core can leave false steps in formation energy against La and Lu, which keep it in the valence. We haven't measured them in BLYP. A frozen 4f shell overstates the lanthanides' contraction. In our r²SCAN tests against measured cells, insulators' volumes were typically 2% too large with Pr or Nd and 1 to 2% too small with Dy to Tm, against 0.5% too large with Y, La or Lu."], "values": {"volume_Å3_per_atom": 11.08, "density_g_per_cm3": 7.99, "formation_energy_eV_per_atom": -0.513, "band_gap_eV": 0.0, "magnetic_order_without_4f_moments": "none"}, "structure": {"cell": {"a": 3.543, "c": 10.594}, "sites": [["Tm", "2a", 0, 0, 0], ["Ni", "4d", 0, 0.5, 0.25], ["B", "4e", 0, 0, 0.3595], ["C", "2b", 0, 0, 0.5]], "relaxed_in": "BLYP", "starting_structure": "a calculated one from the Materials Project", "before_relaxation": {"space_group": "I4/mmm", "cell": {"a": 3.493, "c": 10.482}, "sites": [["Tm", "2a", 0, 0, 0], ["Ni", "4d", 0, 0.5, 0.25], ["B", "4e", 0, 0, 0.358], ["C", "2b", 0, 0, 0.5]]}}, "notes_on_the_results": {"notes": ["Relaxed TmNi₂B₂C: space group I4/mmm, 6 atoms in the primitive cell, 11.08 Å³ per atom, 7.99 g/cm³", "Neighbours: Tm has 4 C at 2.51 Å, 8 B at 2.91 Å, 8 Ni at 3.19 Å and 4 Tm at 3.54 Å. Ni has 4 B at 2.12 Å, 4 Ni at 2.51 Å and 4 Tm at 3.19 Å [NiB₄ tetrahedron, angles 107 to 114°]. B has 1 C at 1.49 Å and 4 Ni at 2.12 Å. C has 2 B at 1.49 Å (180° apart) and 4 Tm at 2.51 Å.", "Formation energy: −0.513 eV per atom, from hcp Tm (space group P6_3/mmc), ferromagnetic fcc Ni (space group Fm-3m), α-rhombohedral B (space group R-3m) and graphite (space group P6_3/mmc).", "Magnetism: no moments. No lower state came from starting with parallel or opposed spins. Tm's 4f moment is left out, since its 4f electrons are held in the core.", "Band gap (BLYP): none, so it is a metal. The density of states at the Fermi level, averaged over about 0.1 eV, is 0.62 per eV per atom."]}, "run_times": {"this_calculation": ["Our DFT code, BLYP single point, 11 runs: from 3 s to 21 s (both of those: 6 atoms, 512 k-points, spin-polarised, light settings) on 4 vCPUs, summing to 1.8 min.", "Our DFT code, BLYP relaxation (6 atoms, 576 k-points, 9 steps): 35 s on 4 vCPUs (Intel Xeon).", "Our DFT code, BLYP single point with band energies (6 atoms, 800 k-points, bands at 284 k-points): 12 s on 4 vCPUs (Intel Xeon).", "Together these used 10 vCPU-minutes."]}}